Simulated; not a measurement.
{"formula": "Ca6As3P", "space_group": "P2_1/c", "property": "electric field gradients and quadrupole couplings", "method": {"name": "r²SCAN+rVV10", "program": "dft", "known_error": "In our tests on 74 crystals, 83 quadrupole couplings of various elements lay typically 10% from the measured ones, and within 25% four times in five, though small ones can be far off."}, "notes": ["The gradients are for atoms at rest. Vzz is the tensor's principal value of largest size. A coupling is the size of eQVzz/h, for the isotope's tabulated quadrupole moment Q (Stone, IAEA, INDC(NDS)-0833, 2021). A site's number counts its element's sites in the structure's order.", "The remaining notes are on the crystal's structure and ground state.", "The gap in r²SCAN+rVV10 is typically 20 to 30% too narrow, by our tests."], "caution": "Some of these results are doubtful; see the notes after them.", "structure": {"cell": {"a": 7.226, "b": 7.651, "c": 12.611, "beta": 124.7}, "sites": [["Ca", "4e", 0.1183, 0.186, 0.4295], ["Ca", "4e", 0.2369, 0.6935, 0.4225], ["Ca", "4e", 0.4001, 0.078, 0.2528], ["As", "2a", 0, 0, 0], ["As", "4e", 0.2233, 0.0725, 0.7474], ["P", "2d", 0.5, 0, 0.5]], "relaxed_in": "r²SCAN+rVV10", "starting_structure": "a calculated one from the Alexandria database"}, "values": {"sites": {"Ca1": {"Vzz_1e21_V_per_m2": -4.31, "asymmetry": 0.75, "isotope": "43Ca", "quadrupole_coupling_size_MHz": 4.25, "highest_NQR_line_MHz": 0.856}, "Ca2": {"Vzz_1e21_V_per_m2": -4.16, "asymmetry": 0.76, "isotope": "43Ca", "quadrupole_coupling_size_MHz": 4.1, "highest_NQR_line_MHz": 0.825}, "Ca3": {"Vzz_1e21_V_per_m2": 3.98, "asymmetry": 0.09, "isotope": "43Ca", "quadrupole_coupling_size_MHz": 3.92, "highest_NQR_line_MHz": 0.84}, "As1": {"Vzz_1e21_V_per_m2": 6.31, "asymmetry": 0.64, "Vzz_axis": "at 68° to its shortest bond (to Ca)", "isotope": "75As", "quadrupole_coupling_size_MHz": 47.4, "highest_NQR_line_MHz": 25.3}, "As2": {"Vzz_1e21_V_per_m2": -4.62, "asymmetry": 0.35, "Vzz_axis": "at 16° to its shortest bond (to Ca)", "isotope": "75As", "quadrupole_coupling_size_MHz": 34.7, "highest_NQR_line_MHz": 17.7}, "P": {"Vzz_1e21_V_per_m2": 2.31, "asymmetry": 0.81}}}, "ground_state": {"method": "r²SCAN+rVV10", "program": "dft", "energy_above_hull_meV_per_atom": 55, "magnetic_order": "none"}, "notes_on_the_results": {"notes": ["By Löwdin's projections, As1's p orbital along the axis of Vzz holds 1.43 electrons, and the two across it 1.47 each on average; As2's p orbital along the axis of Vzz holds 1.46 electrons, and the two across it 1.44 each on average. These counts move charge from anions to cations, so they compare only between sites with like neighbours, and to about 0.03 electron. In our tests an imbalance of under 0.2 electron followed the gradient poorly.", "Where the asymmetry is near 1, Vzz's sign and axis say little."]}, "run_times": {"this_property": ["r²SCAN+rVV10 single point with electric field gradients (20 atoms, 72 k-points): 15 s on 16 vCPUs (AMD EPYC).", "r²SCAN+rVV10 single point (20 atoms, 72 k-points): 24 s on 16 vCPUs (AMD EPYC).", "Together these used 10 vCPU-minutes."]}}